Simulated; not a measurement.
{"title": "GaBr₃ leaving (*AsH)(*Br)₂GaBr, on bare GaAs(110) (after 3 HBr)", "sort": "desorption of a product", "process": "chemical etching, by neutral molecules or atoms in a vacuum, with no ions, light or solvent", "equation": "(*AsH)(*Br)₂GaBr → the surface without it + GaBr₃(g)", "notation": "A star marks an atom that is bound to the rest of the solid, a dot a dangling bond, and (g) one molecule or atom in the gas.", "surface": "bare GaAs(110). The surface had already been through *Ga + *As + HBr(g) → *Ga–Br + *As–H. Then came *GaBr + *As + HBr(g) → *GaBr–Br + *As–H. Then came *GaBr₂ + *As + HBr(g) → *GaBr₂–Br + *As–H. Each earlier step gave the lowest such product that a search found, whatever its barrier. A freer search of one of those steps ended with another bond broken, and the search for this step didn't start from that form, whatever its energy.", "series": [{"series": "A surface atom desorbs with its end groups (the earlier steps: 3 × HBr on one cation; what leaves with it: Br₃)", "what_changes": "the surface and its site", "here": "bare GaAs(110); Ga"}, {"series": "A surface atom desorbs with its end groups (the surface: bare GaAs(110); the earlier steps: 3 × HX on one Ga; what leaves with it: X₃; the atom: Ga)", "what_changes": "the halogen X", "here": "Br"}], "method": {"slab": "The slab was cut from the bulk crystal, with 5 atomic layers and a bare, relaxed back. The lowest 2 are held. For this record DFT relaxed all but the 24 held atoms of the slab's 66 (Ga₃₀As₃₀H₃Br₃), in a periodic cell of 11.98 by 11.30 Å at 90° (1.35 nm²) that is 25 Å high. The cell's sides and the held atoms' places were set beforehand, with our DFT code, another plane-wave PAW code.", "dft": "Plane-wave PAW DFT in VASP 6.6.1, with a cutoff of 500 eV, a 2×2 mesh of k-points shifted from Γ by 0.5 and 0.5 of a step, Gaussian smearing of 0.01 eV and a dipole correction. Each gas is one molecule in a box, at the same cutoff. The PAW datasets are VASP's As_GW, As_d, Br_GW, Ga_d and H_GW, whose projectors are applied in real space on slabs. Of an element's two, the one with the d shell as valence is for its atoms in the bonds that the search named, those that leave, those bound to N, O or F before the step, and a gas's. Structures were converged on r²SCAN+rVV10's own forces, to 0.03 eV/Å unless a doubt says otherwise, by our optimiser, in which a learned potential only chooses the next point. Each energy is then a single point from a fresh start, with its total moment held at a whole number. Where a closed shell on a slab had orbitals that polarise easily, or a narrow gap, a start with opposed moments was tried too, and a triplet if that won, if the gap was narrow or, in r²SCAN+rVV10, if one atom had filled and empty levels close together. A molecule with a small gap was tried at other total moments. Other methods began from r²SCAN+rVV10's moments, and on a slab kept an open shell's total. The lowest state is given, and that search can miss a lower one. The values in HSE06-D3(BJ), rev-vdW-DF2 and RPBE are such single points on r²SCAN+rVV10's structures, and not those methods' own minima or saddles. RPBE has no dispersion term, so can put a state that dispersion binds, as it does a large adsorbed molecule, far too high. Short launches in RPBE start each run, seed its spins, and print the charges of r²SCAN+rVV10's orbitals, which they then hold still. Their energies and forces, of which VASP can warn, aren't used. HSE06's exact exchange is on VASP's coarser grid (PRECFOCK = Fast), which by an estimate puts about 1% of such cases off by 0.02 to 0.05 eV, or over 10% of a small value.", "search": "Paths were searched with the potential PET-MAD (PET-MAD-S 1.6, learned from r²SCAN without spin), with D3(BJ) added. From 1 choice of reacting atoms it relaxed 97 poses with the bonds half made, tried to climb from 4 of them to saddles, and drove the bonds from 10 other starts, and found 12 paths, repeats included. 2 of the lowest paths were then tried in DFT. The record gives the lowest, preferring those without side reactions. A lower path, or another reaction altogether, may exist. Beside those counts, a second search from 23 new starts, with another learned potential, offered DFT no further path. The lowest product was also sought by a second search, from new starts.", "zero_point_terms": "They are harmonic, from the vibrations of 15 atoms at and around the reacting bonds, with all the others held. DFT's are from central differences of 0.03 Å, which soften the turning of an X–H, so that a free H₂'s or HF's reads up to about 200i cm⁻¹. "}, "known_errors": ["This sort of step hasn't been checked against measurements. Where 17 saddles from the same search were set against experiments, mostly for small molecules on silicon and metals, r²SCAN+rVV10's energy from the gas was off by 0.38 eV on average (70% of their mean size), and too low in 16. These checks, and any counts of repeated searches, are from calculations in our DFT code, another code. The quickest 26 of 28 steps that were searched afresh in both codes had the same sort of outcome, though in one a search found only a part of the path. Their r²SCAN+rVV10 barriers and other energies differed by a mean 0.018 eV (under 2%), and by at most 0.05 eV but for two reaction energies (0.13 and 0.28 eV), whose searches probably found different products. The other 2 weren't compared.", "In a random 44 steps with a whole barrier, a harder search from another seed moved that by a mean 0.04 eV (3%), and lowered no highest saddle by over 0.05 eV, but in two it found only a barrier 0.3 or 0.5 eV (5 or 48%) higher. Of eight with a partial or stray path, it lowered one by 1.05 eV (75% of those barriers' mean). Of 11 with no barrier, it gave a saddle in one. ", "Energies are electronic ones, extrapolated to no smearing, with no zero-point, thermal or entropy terms and no spin–orbit coupling. They hold for this slab and coverage, and the slab's size wasn't varied for this case.", "A surface that earlier steps prepared may not be in its lowest form. "], "reacting_bonds": {"mechanism_searched": "The reacting Ga atom and its Br₃ are drawn away from every atom that holds them. They may rest on others before they desorb.", "site_and_mechanism": "directly", "bonds_to_break": ["Ga49–As55", "Br61–Ga52", "Br63–Ga50"]}, "outcome": "No saddle was found. The atoms were dragged into the product's bonding, and fell out of it when they were let go. So as far as it was followed, the step needs only the rise to the products apart. The rest of the way to the gas wasn't calculated.", "values": [{"quantity": "rise with no saddle", "definition": "The energy of the products apart less that of the surface before the step. r²SCAN+rVV10 found no saddle on the way. The other methods didn't test for one.", "eV": {"r²SCAN+rVV10": 1.46, "HSE06-D3(BJ)": 1.72, "rev-vdW-DF2": 1.31, "RPBE": 0.18}, "agreement": "The slab's 3 methods with dispersion span 0.41 eV, or 28% of r²SCAN+rVV10's value.", "zero_point_term_to_add_eV": {"r²SCAN+rVV10": -0.02}}, {"quantity": "reaction energy", "definition": "The energy of the products apart less that of the surface before the step. It's negative where the step releases energy. The surface after is the lowest of 2 relaxed forms.", "eV": {"r²SCAN+rVV10": 1.46, "HSE06-D3(BJ)": 1.72, "rev-vdW-DF2": 1.31, "RPBE": 0.18}, "agreement": "The slab's 3 methods with dispersion agree on the sign, and span 0.41 eV, or 28% of r²SCAN+rVV10's value. RPBE, without dispersion, has the same sign as r²SCAN+rVV10.", "zero_point_term_to_add_eV": {"r²SCAN+rVV10": -0.02}}], "notes": ["A separate search over sites and conformers found no product of this equation alone that lies more than 0.05 eV below this path's."], "states": {"about": "All of these are r²SCAN+rVV10's, unless a key names another method. An atom's number is its place in the cell, and a bonded neighbour is any atom within about 1.3 times the sum of the covalent radii, which at a saddle can be a mere contact. Energies count from the surface before the step, with any arriving gas far away. Stiff vibrations are the harmonic ones above 1300 cm⁻¹, of the atoms around the reacting bonds alone. A slab's gap and edges are those of the whole thin slab at its k-points, surface states and underside included, so they aren't the material's own. Those points omit Γ, so they can overstate even the slab's gap, and serve only to compare states. Where a molecule has no bound empty level, its LUMO is a state of its box. The dipole is the whole cell's, and is positive where its positive end is on top. Bader's charges are from VASP's smooth valence density, in basins that critic2 found, and in tests lay up to 0.23 e from those of our DFT code (about 6% of Si's, and 10% of H's). ", "in_order": [{"state": "the surface before the step", "is": "a minimum", "energy_eV": 0.0, "lengths_Å": {"Ga49–As55": 2.45, "Br61–Ga52": 2.67, "Br63–Ga50": 2.65}, "stiff_vibrations_per_cm": [2118], "bonded_neighbours_Å": {"Ga49": "Br65 2.28, Br63 2.41, Br61 2.43, As55 2.45", "Ga50": "As56 2.43, As60 2.45, As44 2.45, Br63 2.65", "Ga52": "As56 2.43, As58 2.45, As46 2.46, Br61 2.67", "As55": "H62 1.53, Ga49 2.45, Ga51 2.51, Ga40 2.52", "Br61": "Ga49 2.43, Ga52 2.67", "Br63": "Ga49 2.41, Ga50 2.65"}, "bader_charges_e": {"Ga49": 1.21, "Ga50": 0.74, "Ga52": 0.74, "As55": -0.29, "Br61": -0.51, "Br63": -0.5}, "gap_eV": {"r²SCAN+rVV10": 1.7, "HSE06-D3(BJ)": 2.07}, "band_edges_from_the_vacuum_eV": {"r²SCAN+rVV10": {"highest_filled": -5.91, "lowest_empty": -4.21}, "HSE06-D3(BJ)": {"highest_filled": -6.11, "lowest_empty": -4.04}}, "dipole_e_Å": -0.29}, {"state": "the path's start", "is": "a minimum", "energy_eV": 0.0, "lengths_Å": {"Ga49–As55": 2.46, "Br61–Ga52": 2.67, "Br63–Ga50": 2.66}}, {"state": "the path's end", "is": "no minimum, but the point to which the atoms were dragged", "energy_eV": 1.15, "lengths_Å": {"Ga49–As55": 4.51, "Br61–Ga52": 4.56, "Br63–Ga50": 4.57}}, {"state": "the surface after the step", "is": "a minimum", "stiff_vibrations_per_cm": [2116], "bonded_neighbours_Å": {"Ga50": "As44 2.42, As60 2.42, As56 2.42", "Ga52": "As46 2.41, As58 2.42, As56 2.42", "As55": "H62 1.53, Ga51 2.39, Ga40 2.46"}, "bader_charges_e": {"Ga50": 0.64, "Ga52": 0.64, "As55": -0.16}, "gap_eV": {"r²SCAN+rVV10": 1.7, "HSE06-D3(BJ)": 2.06}, "band_edges_from_the_vacuum_eV": {"r²SCAN+rVV10": {"highest_filled": -5.47, "lowest_empty": -3.76}, "HSE06-D3(BJ)": {"highest_filled": -5.64, "lowest_empty": -3.58}}, "dipole_e_Å": 0.04}, {"state": "the leaving gas", "is": "a molecule of GaBr₃", "bonded_neighbours_Å": {"Ga49": "Br61 2.25, Br65 2.25, Br63 2.25", "Br61": "Ga49 2.25", "Br63": "Ga49 2.25"}, "bader_charges_e": {"Ga49": 1.33, "Br61": -0.44, "Br63": -0.45}, "homo_lumo_gap_eV": {"r²SCAN+rVV10": 4.69, "HSE06-D3(BJ)": 5.53}}]}, "structures": {"about": "Positions in Å of the reacting groups and the atoms that hold them, with the vacuum along +z. The minima and saddles are r²SCAN+rVV10's. The slab is periodic in its plane, so two bonded atoms may be printed a cell apart.", "the path's start": "Ga40 5.94 2.93 12.13; As44 3.93 4.27 12.24; As46 7.99 4.27 12.24; Ga49 5.97 2.96 16.27; Ga50 4.01 5.94 14.04; Ga51 8.29 0.20 13.86; Ga52 7.94 5.93 14.05; As55 6.24 1.60 14.25; As56 5.97 7.29 14.48; As58 9.97 7.23 14.49; As60 1.99 7.24 14.50; Br61 7.83 4.52 16.31; H62 7.47 2.51 14.27; Br63 3.99 4.33 16.15; Br65 5.94 1.83 18.26", "the surface after the step": "Ga40 5.99 2.76 12.30; As44 3.99 4.19 12.24; As46 7.97 4.21 12.23; Ga50 3.99 6.04 13.79; Ga51 8.03 0.43 13.81; Ga52 7.99 6.04 13.80; As55 5.89 1.37 14.33; As56 5.99 7.23 14.48; As58 9.98 7.24 14.47; As60 1.99 7.23 14.48; H62 6.55 2.49 15.14"}, "run_times": ["search for the lowest product with the learned potential PET-MAD and D3(BJ), 5 runs (62 to 66 atoms): 87 to 206 s each on 16 vCPUs (AMD EPYC).", "r²SCAN+rVV10 relaxation in VASP, with the learned potential PET-MAD choosing the steps, 14 runs (60 to 66 atoms): 386 to 2,286 s each on 32 vCPUs (AMD EPYC, Intel Xeon).", "r²SCAN+rVV10 single point in VASP, after a rough start in RPBE, 17 runs (60 to 66 atoms): 409 to 1,555 s each on 32 vCPUs (AMD EPYC, Intel Xeon).", "r²SCAN+rVV10 relaxation of a molecule in VASP, with the learned potential PET-MAD choosing the steps, 3 runs (2 to 4 atoms): 61 to 371 s each on 8 vCPUs (AMD EPYC, Intel Xeon).", "r²SCAN+rVV10 single point of a molecule in VASP, after a rough start in RPBE, 3 runs (2 to 4 atoms): 95 to 172 s each on 8 vCPUs (AMD EPYC).", "relaxations with the learned potential PET-MAD and D3(BJ) (66 atoms): 124 s on 8 vCPUs (AMD EPYC).", "search for the step's paths with the learned potential PET-MAD and D3(BJ) (66 atoms): 512 s on 16 vCPUs (AMD EPYC).", "starts for a second search with the learned potential PET-MAD and D3(BJ) (66 atoms): 93 s on 8 vCPUs (AMD EPYC).", "searches for saddles and their ends with a learned potential, and not DFT (66 atoms): 4 s on one shared H100.", "r²SCAN+rVV10 search for saddles and their ends in VASP, with the learned potential PET-MAD choosing the steps (66 atoms): 16,147 s on 32 vCPUs (AMD EPYC).", "first guesses at the step's saddles with the learned potential PET-MAD and D3(BJ) (66 atoms): 94 s on 16 vCPUs (AMD EPYC).", "relaxations with a learned potential, and not DFT (62 atoms): 3 s on one shared H100.", "checks of the proposed structures with the learned potential PET-MAD and D3(BJ) (66 atoms): 22 s on 8 vCPUs (Intel Xeon).", "rev-vdW-DF2 single point of a molecule in VASP, after a rough start in RPBE (4 atoms): 73 s on 8 vCPUs (AMD EPYC).", "RPBE single point of a molecule in VASP, after a rough start in RPBE (4 atoms): 39 s on 8 vCPUs (AMD EPYC).", "HSE06-D3(BJ) single point of a molecule in VASP, after a rough start in RPBE (4 atoms): 54 s on 8 vCPUs (AMD EPYC).", "rev-vdW-DF2 single point in VASP, after a rough start in RPBE, 2 runs (62 to 66 atoms): 246 to 436 s each on 32 vCPUs (AMD EPYC).", "RPBE single point in VASP, after a rough start in RPBE, 2 runs (62 to 66 atoms): 202 to 264 s each on 32 vCPUs (AMD EPYC).", "HSE06-D3(BJ) single point in VASP, after a rough start in RPBE, 2 runs (62 to 66 atoms): 2,093 to 2,944 s each on 32 vCPUs (Intel Xeon).", "r²SCAN+rVV10 force constants by finite differences in VASP, 2 runs (62 to 66 atoms): 14,016 to 14,643 s each on 32 vCPUs (AMD EPYC).", "r²SCAN+rVV10 force constants by finite differences in VASP (4 atoms): 1,256 s on 8 vCPUs (AMD EPYC)."]}